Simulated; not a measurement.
{"formula": "Sr3FeGe2O9", "space_group": "P-3m1", "property": "magnetocrystalline anisotropy and orbital moments", "method": {"name": "r²SCAN with spin–orbit coupling, by second variation with a local stand-in for r²SCAN's exchange–correlation kernel in the spins' response", "program": "dft", "known_error": "On 20 ferromagnetic metals in our tests, given their measured structures and orders, it had the measured easy direction for 15 and the anisotropy constant within a factor of two for 10, but another order can reverse its sign."}, "notes": ["These values belong to the calculated collinear order, which may well not be the real one, and another order would have others.", "The finest k-mesh has 2,304 points, with 100 empty bands and a smearing of 0.1 eV.", "An element's sites are numbered as they come in the structure.", "The remaining notes are on the crystal's structure and ground state.", "r²SCAN+U can choose the wrong magnetic order, or give one to a crystal that really has none."], "caution": "The crystal's structure or ground state is in some doubt; see the notes after the results.", "structure": {"cell": {"a": 5.41, "c": 6.653}, "sites": [["Sr", "1a", 0, 0, 0], ["Sr", "2d", "1/3", "2/3", 0.3365], ["Fe", "1b", 0, 0, 0.5], ["Ge", "2d", "1/3", "2/3", 0.8369], ["O", "3e", 0.5, 0, 0], ["O", "6i", 0.1699, 0.8301, 0.6697]], "relaxed_in": "r²SCAN+U (U = 2.5 eV on Fe)", "starting_structure": "a calculated one from the Alexandria database"}, "values": {"anisotropy_constant_MJ_per_m3": null}, "ground_state": {"method": "r²SCAN+U", "program": "dft", "energy_above_hull_meV_per_atom": 73, "magnetic_order": "ferromagnetic"}, "notes_on_the_results": {"notes": ["None of the figures below is given as a value, since it is an oxide or a halide that comes out as a metal, which is often false and then spoils the anisotropy.", "Spin–orbit coupling is added to the collinear state by second variation. In r²SCAN the spin moments within atomic spheres are Fe 3.32, O2 0.05 μB. This calculation leaves out the U, so its moments and gap differ from the ground state's. The net spin moment gives μ₀M = 0.28 T.", "The spins come out lying in the plane at right angles to c. Along c they cost 0.0353 meV per magnetic atom more, so K = −0.0336 MJ/m³, to within about 0.0008 from the k-points and their smearing.", "Orbital moments within atomic spheres, in second variation, with the spins along c and then along a, and positive where parallel to the atom's spin: Fe 0.008 and 0.007 μB.", "The remaining notes are on the crystal's structure and ground state.", "The ground state's Fermi level lies about 0.4 eV below a gap of about 1.7 eV, with 1 hole between them for every 15 atoms.", "The crystal comes out as a metal with its U, which suits insulators: a U favours moments, and an order of charges or orbitals that would open a gap can be missed."]}, "run_times": {"this_property": ["r²SCAN single point with force-theorem magnetic anisotropy, 2 runs (15 atoms, 288 k-points, spin-polarised): 31 s and 2.8 min (2,304-point k-mesh for the non-self-consistent bands) on 16 vCPUs.", "pymatgen, Ewald sums of magnetic dipoles: 1 s on 4 vCPUs (AMD EPYC).", "Together these used 53 vCPU-minutes."]}}